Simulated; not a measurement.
{"formula": "Sr3Ga3Al2", "space_group": "Pnma", "property": "electric field gradients and quadrupole couplings", "method": {"name": "r²SCAN", "program": "dft", "known_error": "In our tests on 74 crystals, 83 quadrupole couplings of various elements lay typically 10% from the measured ones, and within 25% four times in five, though small ones can be far off."}, "notes": ["The gradients are for atoms at rest. Vzz is the tensor's principal value of largest size. A coupling is the size of eQVzz/h, for the isotope's tabulated quadrupole moment Q (Stone, IAEA, INDC(NDS)-0833, 2021). A site's number counts its element's sites in the structure's order."], "caution": "Some of these results are doubtful; see the notes after them.", "structure": {"cell": {"a": 8.563, "b": 15.535, "c": 6.327}, "sites": [["Sr", "4c", 0.1888, 0.25, 0.0991], ["Sr", "8d", 0.0424, 0.1094, 0.6274], ["Ga", "4c", 0.3317, 0.25, 0.5778], ["Ga", "8d", 0.187, 0.0372, 0.1224], ["Al", "8d", 0.1045, 0.5966, 0.8883]], "relaxed_in": "r²SCAN", "starting_structure": "a calculated one from the Alexandria database"}, "values": {"sites": {"Sr1": {"Vzz_1e21_V_per_m2": 4.52, "asymmetry": 0.4, "isotope": "87Sr", "quadrupole_coupling_size_MHz": 33.3, "highest_NQR_line_MHz": 5.48}, "Sr2": {"Vzz_1e21_V_per_m2": -3.1, "asymmetry": 0.82, "isotope": "87Sr", "quadrupole_coupling_size_MHz": 22.8, "highest_NQR_line_MHz": 3.59}, "Ga1": {"Vzz_1e21_V_per_m2": -2.73, "asymmetry": 0.64, "isotope": "69Ga", "quadrupole_coupling_size_MHz": 11.3, "highest_NQR_line_MHz": 6.01}, "Ga2": {"Vzz_1e21_V_per_m2": 7.96, "asymmetry": 0.43, "isotope": "69Ga", "quadrupole_coupling_size_MHz": 32.9, "highest_NQR_line_MHz": 17.0}, "Al": {"Vzz_1e21_V_per_m2": 0.54, "asymmetry": 0.33, "Vzz_axis": "at 76° to its shortest bond (to Ga)", "isotope": "27Al", "quadrupole_coupling_size_MHz": 1.9, "highest_NQR_line_MHz": 0.558}}}, "ground_state": {"method": "r²SCAN", "program": "dft", "energy_above_hull_meV_per_atom": 35, "magnetic_order": "none"}, "notes_on_the_results": {"notes": ["By Löwdin's projections, Al's p orbital along the axis of Vzz holds 0.69 electrons, and the two across it 0.73 each on average. These counts move charge from anions to cations, so they compare only between sites with like neighbours, and to about 0.03 electron. In our tests an imbalance of under 0.2 electron followed the gradient poorly.", "At Sr1, Sr2, Ga1 and Ga2, a coarser mesh of k-points may change the gradient by up to a quarter, or by 0.04 × 10²¹ V/m² where it is small.", "Where the asymmetry is near 1, Vzz's sign and axis say little.", "The remaining notes are on the crystal's structure and ground state.", "Another structure of this formula, one from Alexandria in space group Cmcm, lies 19 meV per atom below the crystal."]}, "run_times": {"this_property": ["r²SCAN single point with electric field gradients, 2 runs (32 atoms): 23 s (60 k-points) and 55 s (126 k-points) on 16 vCPUs (Intel Xeon).", "r²SCAN single point (32 atoms, 120 k-points): 72 s on 16 vCPUs (Intel Xeon).", "Together these used 40 vCPU-minutes."]}}